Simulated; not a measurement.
{"material": "amorphous SiO₂/largely crystalline HfO₂ with an oxide layer of 75% Li and 25% Ta", "family": "dipole layers between amorphous silica and largely crystalline hafnia", "design": {"dopant": "Ta", "codopant": "Li", "share": 75}, "added_cations_1e14_per_cm2": {"Li": 5.44, "Ta": 1.81}, "method": "Learned potentials made this structure. NEP89 quenched the two films, and PET-MAD relaxed them, and then, with every mass set to 25 u, melted the middle of the stack at 5000 K, held it at 3200 K for 4.5 ps, cooled it to 1400 K in 9 ps and then to 100 K, and relaxed it. r²SCAN at 500 eV (PAW, Γ point, dipole correction) then relaxed it for up to 12 steps, towards 0.12 eV/Å. Atoms tagged 0 stayed where the potentials put them, and those tagged 2 moved as one body. The undoped stacks' and crystalline oxides' values were calculated beforehand in the DFT code, with the same PAW files. A threshold shift is the vacuum step of a blank, which is the same stack with a layer of HfO₂, less this stack's.", "check_against_measurements": "This method missed its check: for six elements, differences between mean shifts were 0.32 V off, where 0.25 was allowed and predicting no change gives 0.44. That supports a large change's direction, and not its size. The other quantities are unchecked. No measured shift was compared for Li.", "limits": "There is no silicon channel, gate metal or fixed charge, and the layer was put at the interface by hand. The potentials have no explicit long-range electrostatics. PET-MAD's energies favour large dipoles more than r²SCAN's do, so it probably exaggerates differences between layers. The slab's free faces can set its gap. The melt's height is fixed by an assumed volume for each oxide, which the added thickness mostly repeats.", "note": "This is one small glass. Its step scatters from glass to glass by 0.6 to 1.2 V, depending on the layer, so only the mean of many is a prediction. A state's shares are as the DFT code divides it among the atoms, and another division would give other shares.", "zero_of_the_shifts": "The blank only adds HfO₂ to HfO₂, which should shift nothing, yet its vacuum step lies 0.26 ± 0.05 V from that of the stack with no layer, for an unknown cause. So the zero of these shifts is unsure by about that much, and those from the blank were mostly more negative than the measured ones.", "threshold_shift_of_all_cells_V": {"mean": -0.899, "standard_error": 0.077, "cells": 127, "mean_from_the_stack_with_no_layer": -0.644}, "r2SCAN": {"vacuum_step_hafnia_less_silica_eV": -1.951, "slab_gap_eV": 3.573, "highest_filled_state_shares": {"O": 0.93, "Si": 0.05, "Hf": 0.0, "Li": 0.02, "Ta": 0.0}, "lowest_empty_state_shares": {"O": 0.39, "Si": 0.0, "Hf": 0.61, "Li": 0.0, "Ta": 0.0}, "threshold_shift_V": 0.271, "largest_force_left_eV_per_angstrom": 0.069, "dopants": {"Li": {"effective_coordination_number": 2.73, "oxygen_bond_angstrom": 1.926, "share_of_its_oxygens_on_Si": 0.6, "share_of_its_oxygens_on_Hf": 0.6}, "Ta": {"effective_coordination_number": 4.82, "oxygen_bond_angstrom": 1.932, "share_of_its_oxygens_on_Si": 0.18, "share_of_its_oxygens_on_Hf": 0.73}}, "Si_O_Si_bridges": 42, "oxygens_on_one_Si": 12, "O_O_bonds": 0}, "structure_from_the_learned_potentials": {"cell_angstrom": [10.5, 10.5, 28.0], "elements": "O O Si O O Si O Si Si O O O Si O O O O O O O O O O Si O O O O O Si Si O Si Si O O O O Si O O O O Si Si O Si Si Si O O Si Si O Si O O O Si O O O Si O Si O O Si O O O Si O O Hf O O O Hf O Hf O O O O O O Hf O O Hf O O O O O Hf O Hf O Hf O Hf O Hf Hf O Hf Hf Hf O Hf O O Hf O O Hf O Hf O Hf O O O O O O O O Hf Hf O Hf O O O O Hf O Hf O O O O Li O O O Li O Li O Li Li O Li O Ta Ta", "tags": "1011100100000111101111000110011001011110001000101000001011010010000110101212212112111221121111211222112222122221212121221122122111121112222112121111111111111111", "positions_angstrom": [[4.7, 7.984, 12.042], [4.267, 9.809, 8.854], [8.809, 10.402, 12.227], [6.298, 2.51, 13.531], [9.844, 1.128, 12.307], [1.011, 0.326, 6.806], [6.202, 9.382, 6.933], [5.487, 9.256, 15.222], [4.406, 6.244, 7.275], [1.91, 1.123, 5.705], [3.037, 5.492, 7.666], [6.726, 3.792, 5.246], [10.164, 8.204, 6.694], [0.93, 6.339, 10.192], [5.51, 8.992, 16.866], [1.191, 1.997, 14.454], [8.801, 3.718, 11.375], [7.624, 4.59, 7.664], [8.567, 9.805, 10.739], [1.336, 9.194, 14.919], [2.768, 0.84, 10.382], [9.534, 9.302, 13.157], [8.337, 10.475, 7.924], [10.288, 6.881, 9.235], [7.386, 8.302, 8.972], [2.004, 4.068, 9.487], [7.376, 0.319, 13.03], [5.408, 3.419, 7.527], [9.9, 5.67, 8.229], [3.178, 7.646, 11.616], [6.03, 7.421, 12.799], [10.489, 1.35, 7.512], [3.357, 1.663, 6.232], [1.892, 5.141, 10.734], [8.288, 2.269, 6.592], [1.174, 4.489, 12.07], [3.18, 6.066, 11.113], [4.728, 0.724, 12.206], [8.016, 8.303, 10.458], [9.252, 4.658, 5.742], [2.946, 2.609, 7.513], [0.332, 9.541, 6.081], [2.593, 8.674, 10.433], [2.288, 4.052, 7.841], [7.985, 3.82, 6.274], [8.599, 2.178, 9.228], [7.801, 2.929, 10.443], [4.647, 9.438, 7.313], [2.783, 10.01, 9.457], [0.233, 6.815, 6.059], [1.908, 10.267, 8.031], [6.268, 4.406, 8.517], [8.918, 1.454, 7.83], [4.84, 5.424, 5.909], [3.127, 1.088, 11.981], [10.433, 8.205, 8.308], [0.453, 4.471, 14.94], [6.598, 3.941, 9.978], [7.622, 9.087, 7.587], [9.149, 7.125, 10.381], [4.16, 0.255, 6.459], [5.475, 5.844, 8.484], [2.553, 8.189, 14.591], [4.175, 7.852, 7.065], [10.364, 5.351, 6.697], [8.543, 8.26, 6.534], [1.026, 4.237, 6.84], [6.184, 1.362, 12.412], [6.39, 8.402, 14.183], [4.233, 2.712, 5.315], [6.878, 1.72, 11.017], [5.255, 3.833, 5.931], [9.32, 0.642, 15.238], [6.632, 0.592, 22.694], [6.94, 2.481, 18.542], [6.635, 4.092, 22.704], [1.381, 0.59, 22.695], [7.902, 4.316, 17.988], [2.676, 9.332, 22.326], [5.805, 0.381, 15.367], [7.586, 1.681, 14.948], [9.402, 2.34, 20.935], [5.511, 0.525, 18.871], [3.118, 2.102, 17.471], [0.09, 2.426, 17.111], [9.073, 7.592, 22.747], [6.68, 5.838, 20.742], [4.502, 0.658, 17.15], [5.524, 4.002, 19.135], [6.677, 9.342, 20.737], [1.306, 5.875, 18.658], [0.505, 0.656, 18.999], [0.082, 7.585, 19.106], [5.569, 7.615, 19.159], [6.681, 2.348, 20.74], [10.353, 5.853, 17.195], [9.47, 0.544, 17.417], [1.429, 5.836, 20.742], [2.679, 2.336, 22.328], [6.633, 7.593, 22.696], [6.464, 5.786, 18.57], [2.58, 4.418, 18.115], [7.928, 9.338, 22.321], [4.149, 9.334, 20.935], [0.015, 0.59, 21.221], [7.929, 2.338, 22.325], [8.065, 0.628, 18.907], [7.929, 5.839, 22.328], [2.677, 5.834, 22.33], [0.014, 7.589, 21.222], [3.822, 7.586, 22.753], [0.496, 0.134, 13.905], [3.827, 4.084, 22.754], [8.08, 2.026, 16.898], [5.263, 7.586, 21.225], [5.157, 5.677, 17.076], [4.151, 5.836, 20.942], [6.782, 9.207, 18.564], [1.38, 7.586, 22.698], [0.018, 4.089, 21.225], [2.592, 7.393, 18.499], [1.624, 9.129, 18.644], [9.073, 0.586, 22.746], [9.4, 9.34, 20.929], [8.212, 9.368, 17.105], [3.821, 0.581, 22.748], [1.431, 2.346, 20.741], [2.35, 7.712, 13.015], [0.281, 4.076, 19.179], [0.164, 9.264, 17.235], [4.115, 3.98, 16.89], [5.268, 4.088, 21.229], [9.203, 7.278, 15.497], [1.456, 2.526, 18.581], [3.022, 10.021, 17.682], [4.154, 2.338, 20.941], [1.427, 9.337, 20.739], [9.077, 4.087, 22.748], [5.263, 0.586, 21.222], [7.904, 7.268, 18.313], [9.478, 3.986, 16.426], [1.384, 4.089, 22.703], [5.576, 2.523, 16.967], [9.401, 5.839, 20.938], [6.204, 5.936, 13.206], [0.756, 6.277, 15.382], [3.292, 3.915, 15.079], [7.186, 7.92, 11.755], [2.52, 6.957, 15.603], [3.894, 7.309, 17.072], [3.948, 9.066, 14.791], [6.915, 4.348, 13.576], [2.891, 2.611, 12.481], [9.499, 5.385, 11.649], [10.363, 2.745, 11.555], [8.297, 3.572, 14.906], [8.404, 8.278, 14.206], [2.147, 0.108, 12.77], [9.424, 7.73, 17.219], [1.857, 3.583, 13.907]]}, "structure_after_r2SCAN": {"cell_angstrom": [10.5, 10.5, 28.0], "elements": "O O Si O O Si O Si Si O O O Si O O O O O O O O O O Si O O O O O Si Si O Si Si O O O O Si O O O O Si Si O Si Si Si O O Si Si O Si O O O Si O O O Si O Si O O Si O O O Si O O Hf O O O Hf O Hf O O O O O O Hf O O Hf O O O O O Hf O Hf O Hf O Hf O Hf Hf O Hf Hf Hf O Hf O O Hf O O Hf O Hf O Hf O O O O O O O O Hf Hf O Hf O O O O Hf O Hf O O O O Li O O O Li O Li O Li Li O Li O Ta Ta", "tags": "1011100100000111101111000110011001011110001000101000001011010010000110101212212112111221121111211222112222122221212121221122122111121112222112121111111111111111", "positions_angstrom": [[4.652, 7.951, 11.948], [4.267, 9.809, 8.854], [8.767, 10.383, 12.164], [6.16, 2.425, 13.457], [9.814, 1.098, 12.218], [1.011, 0.326, 6.806], [6.202, 9.382, 6.933], [5.4, 9.071, 15.06], [4.406, 6.244, 7.275], [1.91, 1.123, 5.705], [3.037, 5.492, 7.666], [6.726, 3.792, 5.246], [10.164, 8.204, 6.694], [0.92, 6.315, 10.19], [5.427, 8.824, 16.7], [1.243, 1.866, 14.394], [8.765, 3.688, 11.387], [7.624, 4.59, 7.664], [8.492, 9.784, 10.696], [1.29, 9.134, 14.792], [2.71, 0.824, 10.312], [9.494, 9.25, 13.047], [8.337, 10.475, 7.924], [10.288, 6.881, 9.235], [7.386, 8.302, 8.972], [1.974, 4.033, 9.469], [7.325, 0.287, 12.955], [5.408, 3.419, 7.527], [9.9, 5.67, 8.229], [3.139, 7.591, 11.505], [5.951, 7.293, 12.678], [10.489, 1.35, 7.512], [3.357, 1.663, 6.232], [1.885, 5.108, 10.702], [8.288, 2.269, 6.592], [1.163, 4.457, 12.033], [3.196, 6.012, 11.016], [4.677, 0.628, 12.094], [8.001, 8.265, 10.446], [9.252, 4.658, 5.742], [2.946, 2.609, 7.513], [0.332, 9.541, 6.081], [2.557, 8.628, 10.345], [2.288, 4.052, 7.841], [7.985, 3.82, 6.274], [8.599, 2.178, 9.228], [7.776, 2.912, 10.431], [4.647, 9.438, 7.313], [2.769, 9.984, 9.417], [0.233, 6.815, 6.059], [1.908, 10.267, 8.031], [6.268, 4.406, 8.517], [8.918, 1.454, 7.83], [4.84, 5.424, 5.909], [3.083, 1.024, 11.897], [10.433, 8.205, 8.308], [0.351, 4.276, 14.815], [6.589, 3.94, 9.978], [7.622, 9.087, 7.587], [9.156, 7.116, 10.38], [4.16, 0.255, 6.459], [5.475, 5.844, 8.484], [2.423, 8.049, 14.445], [4.175, 7.852, 7.065], [10.364, 5.351, 6.697], [8.543, 8.26, 6.534], [1.026, 4.237, 6.84], [6.114, 1.294, 12.318], [6.343, 8.234, 14.067], [4.233, 2.712, 5.315], [6.832, 1.697, 10.952], [5.255, 3.833, 5.931], [9.214, 0.564, 15.084], [6.52, 0.373, 22.46], [6.847, 2.273, 18.347], [6.523, 3.872, 22.47], [1.268, 0.371, 22.46], [7.795, 4.131, 17.877], [2.564, 9.113, 22.091], [5.696, 0.19, 15.177], [7.424, 1.598, 14.875], [9.29, 2.12, 20.701], [5.403, 0.339, 18.674], [3.125, 1.923, 17.364], [0.091, 2.192, 16.888], [8.961, 7.372, 22.512], [6.568, 5.619, 20.508], [4.412, 0.445, 16.954], [5.362, 3.779, 18.869], [6.565, 9.122, 20.503], [1.184, 5.66, 18.418], [0.396, 0.441, 18.796], [-0.043, 7.379, 18.872], [5.475, 7.412, 18.946], [6.569, 2.129, 20.506], [10.19, 5.651, 17.007], [9.397, 0.349, 17.216], [1.316, 5.617, 20.508], [2.567, 2.116, 22.094], [6.52, 7.374, 22.461], [6.376, 5.595, 18.354], [2.471, 4.217, 17.901], [7.816, 9.119, 22.086], [4.036, 9.115, 20.701], [-0.098, 0.37, 20.986], [7.817, 2.118, 22.09], [7.945, 0.388, 18.681], [7.817, 5.619, 22.093], [2.565, 5.614, 22.096], [-0.098, 7.369, 20.987], [3.71, 7.366, 22.518], [0.462, 0.077, 13.792], [3.715, 3.865, 22.52], [8.109, 1.931, 16.797], [5.151, 7.367, 20.99], [5.083, 5.506, 16.858], [4.039, 5.617, 20.707], [6.709, 8.998, 18.341], [1.268, 7.366, 22.463], [-0.095, 3.87, 20.991], [2.474, 7.178, 18.288], [1.526, 8.916, 18.421], [8.961, 0.367, 22.512], [9.288, 9.121, 20.695], [8.13, 9.178, 16.86], [3.709, 0.361, 22.514], [1.319, 2.126, 20.507], [2.248, 7.623, 12.861], [0.165, 3.854, 18.939], [0.082, 9.066, 17.012], [4.102, 3.776, 16.78], [5.156, 3.869, 20.994], [9.239, 7.137, 15.225], [1.391, 2.321, 18.362], [2.91, 9.842, 17.489], [4.041, 2.119, 20.707], [1.315, 9.117, 20.504], [8.964, 3.868, 22.514], [5.15, 0.367, 20.988], [7.78, 7.075, 18.027], [9.402, 3.768, 16.305], [1.272, 3.869, 22.469], [5.591, 2.292, 16.676], [9.289, 5.619, 20.704], [6.033, 5.799, 13.063], [0.543, 6.123, 15.109], [3.261, 3.811, 14.984], [7.157, 7.801, 11.705], [2.307, 6.794, 15.42], [3.763, 7.059, 16.83], [3.867, 8.836, 14.663], [6.816, 4.251, 13.465], [2.855, 2.546, 12.388], [9.52, 5.34, 11.635], [10.336, 2.703, 11.438], [8.152, 3.479, 14.822], [8.35, 8.183, 14.013], [2.111, 0.022, 12.663], [9.341, 7.551, 16.972], [1.828, 3.481, 13.825]]}, "run_times": ["melt and quench of 2 cells with the learned potential PET-MAD, 64 runs (160 atoms): 2,686 to 5,239 s each on 4 vCPUs (AMD EPYC, Intel Xeon).", "r²SCAN relaxation, 127 runs (160 atoms): 99 to 911 s each on 16 vCPUs (AMD EPYC, Intel Xeon).", "HSE06 single point, 3 runs (160 atoms): 622 to 738 s each on 16 vCPUs (Intel Xeon)."]}